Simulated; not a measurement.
{"formula": "Sr2Pd3AuGe4", "space_group": "P-4m2", "property": "optical response and colour of a metal", "method": {"name": "r²SCAN", "program": "dft", "known_error": "In our tests on 21 metals, its reflectance near 633 nm missed the measured one by 4 percentage points in the median, but by 19 to 28 in copper, TiN and AuAl₂, and in an earlier test by 38 in VN."}, "notes": ["The spectrum is that of independent particles, without local fields or spin–orbit coupling. The free electrons' damping isn't calculated, but taken as 0.1 eV. The transitions between bands are smeared by 0.1 eV, and their lifetimes, which would smooth peaks and dips, are left out.", "A reflectance is a flat surface's at normal incidence, and the colour is that of its mirror reflection in daylight. They and ε are means over polarisations. The film is free-standing and has that mean ε, and the sunlight is AM1.5G. The sphere is far smaller than the wavelength, and a value for a range is a mean over photon energy.", "The lowest plasmon is taken as the first energy at which ε₁ rises through zero with an ε₂ under 2, or under 5 if that zero is sharp. The strongest peak of energy loss can lie far higher. Over 8 eV ε₁ often grazes zero, so the plasmon can be many eV wide, and another zero could have counted. Its energy hasn't been tested against measurement."], "structure": {"cell": {"a": 4.433, "c": 10.251}, "sites": [["Sr", "2g", 0, 0.5, 0.2538], ["Pd", "1a", 0, 0, 0], ["Pd", "2g", 0, 0.5, 0.6228], ["Au", "1b", 0.5, 0.5, 0], ["Ge", "1c", 0.5, 0.5, 0.5], ["Ge", "1d", 0, 0, 0.5], ["Ge", "2g", 0, 0.5, 0.8693]], "relaxed_in": "r²SCAN", "starting_structure": "a calculated one from the Alexandria database"}, "values": {"unscreened_plasma_energy_of_free_electrons_eV": 4.97, "least_unscreened_plasma_energy_over_polarisations_eV": 3.19, "polarisation_of_plasmon_and_onset": "across c", "lowest_plasmon_eV": 12.65, "interband_onset_eV": null, "reflectance_percent": {"450 nm": 45, "550 nm": 64, "633 nm": 69, "650 nm": 70}, "permittivity_at_633_nm": {"ε1": -11, "ε2": 11}, "interband_ε2": {"0.5 eV": 60, "0.75 eV": 49, "1 eV": 36, "1.25 eV": 25, "1.5 eV": 17, "2 eV": 9.8, "3 eV": 5.3, "5 eV": 6.9}, "plasmonic_quality_−ε1/ε2_at_633_nm": 1.0, "colour_CIELAB": {"L*": 84, "a*": -2, "b*": 16, "C*": 17}, "sunlight_absorbed_by_an_opaque_piece_percent": 32, "daylight_through_a_10_nm_film_percent": 43, "width_of_hyperbolic_range_eV": 0.0, "absorption_of_a_small_sphere_in_water_um2_per_um3": {"400 to 700 nm": 35, "700 to 1350 nm": 4.4}, "mean_interband_ε2_from_800_to_2500_nm": 36}, "ground_state": {"method": "r²SCAN", "program": "dft", "energy_above_hull_meV_per_atom": 24, "magnetic_order": "none"}, "notes_on_the_results": {"notes": ["The free electrons' plasma energy is 4.97 eV (5.6 across c and 3.2 along c). The plasmon is given for light polarised across c, where the crystal conducts best. That polarisation's ε₁ first rises through zero at 3.47 eV, but with an ε₂ of 5.5 that is too damped to count as a plasmon. The lowest zero that is sharp, or has little loss, is the plasmon at 12.65 eV.", "Up to 8 eV, the mean ε₂ of the transitions between bands has a local peak of 6.9 at 5.0 eV. For light polarised across c, the ε₂ of the transitions between bands is already over 1 at 0.3 eV, the lowest energy that is looked at, so no onset is given. A clear window, in which it stays under 1 just above the plasmon, is looked for only where the plasmon lies under 5 eV.", "At 633 nm, depending on the polarisation, it reflects 68% across c and 70% along c, a contrast of 2 points.", "Between 0.5 and 5 eV, a small sphere of it in water absorbs with its most prominent peak at 2.74 eV, where its cross-section for each volume is 57 μm² per μm³ and ε is −3.4 + 3.7i for the polarisation that absorbs most. The sphere's plasmon needs ε₁ near −3.5 and a small ε₂.", "From 5.40 eV to 5.87 eV, ε₁ is negative for one polarisation and positive for another, and that is the widest of several such stretches. But to count as hyperbolic it has to be larger in size than ε₂ in both, and no such range is 0.05 eV wide. Within that stretch it comes nearest at 5.66 eV, where ε is −0.63 + 5.9i across c and 0.68 + 6.4i along c."]}, "run_times": {"this_property": ["r²SCAN single point with independent-particle optics (10 atoms, 294 k-points, 147-point k-mesh for the optics, 161 bands, k·p interpolation between the k-points): 2.1 min on 4 vCPUs (AMD EPYC)."]}}